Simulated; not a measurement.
{"property": "adsorption energy", "adsorbate": "PH3", "adsorbate_name": "phosphine", "adsorbate_formula": "H3P", "surface": "bare Pd(111)", "series": ["Adsorption of the hydrides of Si, P, S and Cl on bare Pd(111), changing the element", "Adsorption of the hydrides of group 15 on bare Pd(111), changing the element", "Adsorption of PH3 on the close-packed faces of bare metals, changing the metal"], "definition": "The energy of the slab with one adsorbate, less those of the relaxed clean slab and the free adsorbate, so that a negative one means binding. It has no zero-point, thermal or spin–orbit term.", "method": "Plane-wave PAW DFT, with a dipole correction and Gaussian smearing of 0.2 eV, extrapolated to none. r²SCAN+rVV10 relaxed the slabs at a cutoff of 570 eV with a shifted 2×2 mesh, and their energies are single points with a shifted 3×3 mesh. rev-vdW-DF2, vdW-DF2 and RPBE each relaxed the lowest structure and its references again, with no search of its own (so a looser form may be lower in it) and with the slab scaled to its own lattice, at 510 eV (570 for vdW-DF2). The free adsorbate is in a box, at Γ with 0.01 eV of smearing. The DFT code's cutoffs are the middle of a smooth edge, and its single points have its search for lower electronic states. The slab's runs have no spin, though r²SCAN+rVV10 would lower the clean one's free energy at this smearing by 0.43 eV by making it magnetic, which is probably an artefact.", "slab": "The slab was cut from the bulk crystal, with 4 atomic layers. The lowest 2 are held at the bulk's places. Its cell has 64 Pd, and one adsorbate on one side, which is 0.95 per nm².", "search": "The learned potential PET-MAD with D3 and another learned potential proposed poses from 208 starts and 48 further moves. DFT took a few steps in 10 trials, and went on to relax 4. The search was for the whole molecule, and didn't look for its reactions, whose products may lie much lower. Starts were put in contact, so a barrier may lie between the gas and a structure here.", "known_errors": "Against 16 measured energies of NH₃ and small organic molecules on Cu, Ag, Au and Pt, r²SCAN+rVV10 failed our check. It missed them by 0.22 eV on average (31% of their mean), always binding too strongly, and changes between like cases by 0.22 eV (42%). The other methods' errors in the energies were 11% in rev-vdW-DF2, 34% in vdW-DF2 and 55% in RPBE (4 cases). None of those adsorbates had P. Against the RPA on its own structures, on Cu, Ru, Mo and TiN, r²SCAN+rVV10 bound molecules more strongly by 0.42 eV on average (44%, in 38 cases), and atoms and radicals by 0.45 eV (12%, in 17). rev-vdW-DF2 did so by 21% and 13%. In 70 random cases, two searches that were at least as thorough as this one differed by over 0.05 eV in five (by up to 1.2 eV, or about 50%), and in a sixth only one of them found a minimum with the molecule whole. So a lower structure is missed in a few per cent or more. In 25 cases, 1.3 to 2 times the area moved the energy by 0.02 eV on average (1%), and 0.19 at most. On ten metallic faces two more held layers moved CO's and O's energies by 0.06 eV on average (2%), and by 0.13 at most.", "adsorption_energy_eV": {"r²SCAN+rVV10": -1.96, "rev-vdW-DF2": -1.67, "vdW-DF2": -0.93, "RPBE": -1.04}, "agreement": "The 4 functionals agree on the sign. They span 1.03 eV, or 53% of r²SCAN+rVV10's value.", "log10_of_the_desorption_rate_per_s": {"about": "Only an estimate, which takes the binding energy for the barrier. Its prefactor of 1e15 per second is assumed, and could be off by two or three powers of ten. Each 0.1 eV of error in the energy is about another, and r²SCAN+rVV10 mostly binds too strongly, so the true rate is probably higher, and may lie outside the range. A reaction may come first.", "150 °C": {"r²SCAN+rVV10": -8, "range_over_the_functionals": [-8, 4]}, "300 °C": {"r²SCAN+rVV10": -2, "range_over_the_functionals": [-2, 7]}}, "in_r²SCAN+rVV10": {"geometry": {"about": "A bond here is a distance within 0.4 Å of the sum of two covalent radii, or 0.3 Å with H.", "binding": "Its P is bonded to 3 Pd of the surface, in a hollow with no atom of the next layer beneath it.", "bonds_to_the_surface": {"adsorbate P (which had bonds to 3 H) to surface Pd": {"ang": [2.4, 2.4, 2.41], "bond_index_ICOBI": [0.3, 0.3, 0.3]}}, "height_of_its_lowest_P_over_the_outermost_Pd_ang": 1.85, "its_most_changed_bonds_free_and_adsorbed_ang": {"P–H": [[1.419, 1.425], [1.419, 1.425], [1.419, 1.425]]}, "angles_free_and_adsorbed_deg": {"at its bonded P": [[92.8, 92.8, 92.8], [95.8, 95.9, 95.9]]}, "largest_move_in_the_slab_but_for_H_ang": {"Pd": 0.07}, "shortest_distance_to_its_periodic_images_ang": 8.89}, "parts_of_the_energy_eV": {"straining_the_slab": 0.03, "straining_the_adsorbate": 0.02, "joining_the_two_in_those_shapes": -2.01}, "rVV10's_term_within_the_whole_eV": -0.26, "bader_charges_e": {"net_on_the_adsorbate's_atoms": 0.26, "at_its_closest_bonds_before_and_after": {"adsorbate P (which had bonds to 3 H)": [1.52, 1.71], "surface Pd": [-0.03, -0.05]}}, "dipole_of_the_free_adsorbate_debye": 0.64, "work_function_clean_and_covered_eV": [5.33, 4.88], "d_band_centre_of_the_clean_site_from_the_fermi_level_eV": {"Pd": -1.82}, "vibrations": {"about": "Harmonic and unscaled. The slab is fixed but for atoms bonded to the adsorbate (unless 6.5 or more times as heavy as their partner), so some modes are partly the slab's. The zero-point change is with all of it fixed. The adsorbed list has only modes with over 12% of their kinetic energy on the adsorbate. Modes against the surface are rough, and those under 100 cm⁻¹ aren't listed.", "free_per_cm": [2404, 2403, 2392, 1132, 1132, 1000], "adsorbed_per_cm": [2320, 2289, 2288, 1058, 1057, 985, 435, 433, 282, 133, 132, 129], "change_of_zero_point_energy_on_adsorption_eV": 0.06}, "other_relaxed_structures": [{"binding": "Its P is bonded to 3 Pd of the surface; 1 of its H is bonded to 1 Pd of the surface.", "closest_bonds": ["adsorbate P (which had bonds to 3 H) to surface Pd, 2.30 Å", "adsorbate P (which had bonds to 3 H) to surface Pd, 2.34 Å"], "energy_from_the_same_zero_eV": -1.94}, {"binding": "Its P is bonded to 3 Pd of the surface, in a hollow with an atom of the next layer beneath it.", "closest_bonds": ["adsorbate P (which had bonds to 3 H) to surface Pd, 2.40 Å", "adsorbate P (which had bonds to 3 H) to surface Pd, 2.40 Å"], "energy_from_the_same_zero_eV": -1.93}], "structure": {"about": "In Å, from the slab's nearest atom, with z along the outward normal.", "cell_ang": [[11.004, 0.0, 0.0], [-5.502, 9.529, 0.0], [0.0, 0.0, 24.0]], "adsorbate": ["P 0.00 1.60 1.79", "H -1.06 1.00 2.52", "H 1.05 0.99 2.53", "H 0.00 2.82 2.52"], "nearest_atoms_of_the_slab": ["Pd 0.00 0.00 0.00", "Pd 1.39 2.40 0.00", "Pd -1.39 2.41 0.00", "Pd 0.00 4.80 -0.07", "Pd -2.77 0.01 -0.07", "Pd 2.77 0.00 -0.06", "Pd -4.13 2.40 -0.06", "Pd 2.75 4.78 -0.07", "Pd -2.76 4.78 -0.06", "Pd 1.38 -2.37 -0.06"]}}, "as_the_other_functionals_relaxed_it": {"rev-vdW-DF2": {"lattice_longer_by_percent": 0.6, "bond_from_its_P_to_Pd_ang": 2.44}, "vdW-DF2": {"lattice_longer_by_percent": 5.1, "bond_from_its_P_to_Pd_ang": 2.56}, "RPBE": {"lattice_longer_by_percent": 2.3, "bond_from_its_P_to_Pd_ang": 2.46}}, "orbital_levels_from_the_vacuum_eV": {"about": "An empty level within 1.2 eV of the vacuum is left out.", "r²SCAN+rVV10": {"free_adsorbate": {"highest_filled": -6.95}}}, "runs_below": "They are those on the slab with its adsorbate, and any that ran out of memory. The references' had like inputs, and are left out with their warnings. The first steps were stopped after six on purpose, which the DFT code can call a failure.", "run_times": ["relaxations with a learned potential, and not DFT (68 atoms): 22 s on one shared H100.", "search for poses with the learned potential PET-MAD-S 1.6.0 and D3 (68 atoms): 466 s on 16 vCPUs (AMD EPYC).", "r²SCAN+rVV10 first steps from several poses in the DFT code, 3 runs (68 atoms): 511 to 624 s each on 8 vCPUs (AMD EPYC).", "r²SCAN+rVV10 forces at displaced structures, for vibrations, in the DFT code (68 atoms): 1,868 s on 8 vCPUs (AMD EPYC).", "r²SCAN+rVV10 single point, 4 runs (68 atoms): 384 to 688 s each on 8 vCPUs (Intel Xeon).", "rev-vdW-DF2 relaxation (68 atoms): 92 s on 8 vCPUs (AMD EPYC).", "rev-vdW-DF2 single point (68 atoms): 73 s on 8 vCPUs (AMD EPYC).", "vdW-DF2 relaxation (68 atoms): 124 s on 8 vCPUs (AMD EPYC).", "vdW-DF2 single point (68 atoms): 239 s on 8 vCPUs (Intel Xeon).", "RPBE relaxation (68 atoms): 57 s on 8 vCPUs (AMD EPYC).", "RPBE single point (68 atoms): 72 s on 8 vCPUs (AMD EPYC)."]}